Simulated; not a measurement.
{"formula": "Y2CoCuGe4", "space_group": "Amm2", "property": "plasma frequency and Fermi velocity", "method": {"name": "r²SCAN", "program": "The DFT code and BoltzTraP2 26.3.1", "known_error": "In our tests on 28 metals, its plasma frequencies missed the measured ones by 13% in the median and were mostly too high, most of all in the magnets Fe and FeSn, at 1.7 and 2.6 times the measured."}, "notes": ["BoltzTraP2 interpolated the bands from 265 irreducible k-points. The sums over the Fermi surface are at 300 K, without spin–orbit coupling. The plasma frequency is Drude's, unscreened. All electrons are taken to have one mean free path λ, which isn't calculated. Correlations that make electrons heavier are left out.", "The remaining notes are on the crystal's structure and ground state.", "r²SCAN puts the magnetic metals Cr, Fe and Co too low in energy beside many of their compounds, so one that has been made can seem unstable, most of all where that element is among its competing phases."], "values": {"plasma_frequency_eV": 3.71, "rms_fermi_velocity_1e5_m_per_s": 5.09, "resistivity_times_mean_free_path_1e-16_ohm_m2": 19.5, "lowest_plasma_frequency_eV": 2.7, "highest_plasma_frequency_eV": 4.23, "resistivity_times_mean_free_path_along_best_axis_1e-16_ohm_m2": 16.0, "resistivity_times_mean_free_path_along_worst_axis_1e-16_ohm_m2": 32.0}, "structure": {"cell": {"a": 4.151, "b": 4.116, "c": 16.775}, "sites": [["Y", "2a", 0, 0, 0], ["Y", "2b", 0.5, 0, 0.2176], ["Co", "2a", 0, 0, 0.7944], ["Cu", "2b", 0.5, 0, 0.44], ["Ge", "2a", 0, 0, 0.3597], ["Ge", "2a", 0, 0, 0.6595], ["Ge", "2b", 0.5, 0, 0.5768], ["Ge", "2b", 0.5, 0, 0.8581]], "relaxed_in": "r²SCAN", "starting_structure": "a calculated one from the Open Quantum Materials Database"}, "ground_state": {"method": "r²SCAN", "program": "dft", "energy_above_hull_meV_per_atom": 22, "magnetic_order": "none"}, "notes_on_the_results": {"notes": ["The plasma frequency is 4.23 eV along b, 4.01 along a and 2.70 along c, with a root mean square of 3.71. On their own k-mesh, these sums have 0.36 states per eV and atom at the Fermi level.", "The resistivity times λ is 16.0 × 10⁻¹⁶ Ω m² along b, 16.6 along a and 32.0 along c, with a harmonic mean of 19.5."]}, "run_times": {"this_property": ["r²SCAN single point with band energies (8 atoms, 320 k-points, bands at 112 k-points): 35 s on 4 vCPUs (AMD EPYC).", "r²SCAN single point with band energies, 2 runs (8 atoms, 320 k-points): 16 s (bands at 265 k-points) and 21 s (bands at 320 k-points) on 16 vCPUs (AMD EPYC).", "BoltzTraP2, band interpolation and Boltzmann transport, 2 runs (8 atoms, 5 bands): 3 s (112 irreducible k-points) and 4 s (265 irreducible k-points) on 4 vCPUs (AMD EPYC).", "Together these used 13 vCPU-minutes."]}}